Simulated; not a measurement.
{"formula": "Rb3NaPa2Te6", "space_group": "C2/m", "property": "magnetic ordering temperature, exchange couplings and magnons", "method": {"name": "r²SCAN linear response, with a classical Monte Carlo", "program": "The DFT code and UppASD 6.0.2", "known_error": "Our tests had too few crystals with such spins to give its error."}, "notes": ["The spins are turned slightly, with all the electrons free to relax, and the energy is mapped on E = −Σ J e·e over pairs of unit vectors, so a positive J favours parallel spins.", "The response is on a k-mesh of 63 points, with 132 empty bands and a smearing of 0.05 eV.", "The Curie–Weiss temperature is much rougher than an ordering temperature, and can have the wrong sign where couplings compete.", "With the same couplings, quantum spins S would have mean-field and Curie–Weiss temperatures (S + 1)/S times as large as these classical ones.", "The remaining notes are on the crystal's structure and ground state.", "Few compounds of Pa have been made, so a missing competing phase is likelier than usual.", "A partly filled 5f shell has several states in r²SCAN, and a calculation can end in one that is up to 0.1 eV per atom above the lowest, with another gap and another ranking of the magnetic orders.", "With moments on an open 5f shell, the gap in r²SCAN+rVV10 was typically one to two thirds of HSE06's in our tests, both without spin–orbit coupling, which may narrow them.", "With spin–orbit coupling a gap in r²SCAN+rVV10 is usually too narrow, so it needn't be nearer the real one than the gap without.", "r²SCAN+rVV10 can choose the wrong magnetic order, or give one to a crystal that really has none."], "caution": "Some of these results are doubtful; see the notes after them.", "values": {"neel_temperature_K": null}, "structure": {"cell": {"a": 7.978, "b": 13.813, "c": 8.782, "beta": 107.51}, "sites": [["Rb", "2a", 0, 0, 0], ["Rb", "4g", 0, 0.3415, 0], ["Na", "2d", 0, 0.5, 0.5], ["Pa", "4h", 0, 0.1676, 0.5], ["Te", "4i", 0.2173, 0, 0.7013], ["Te", "8j", 0.2445, 0.3243, 0.706]], "relaxed_in": "r²SCAN+rVV10", "starting_structure": "a calculated one from the Alexandria database"}, "ground_state": {"method": "r²SCAN+rVV10", "program": "dft", "energy_above_hull_meV_per_atom": 0, "magnetic_order": "antiferromagnetic"}, "notes_on_the_results": {"notes": ["Because of the f moments of Pa, none of the figures below is given as a value.", "In this calculation it is an insulator. Its spins are Pa 1.02 μB, with what they induce around them. Spin–orbit coupling is left out, and the functional describes the f moments of Pa badly, so what follows may be far from the truth.", "The chief couplings in meV, each with the first atom's number of such neighbours and how their spins lie: Pa–Pa −1.68 (2 at 4.59 Å, opposed), −1.72 (1 at 4.63 Å, opposed), −0.03 (2 at 9.22 Å, opposed).", "All of one atom's couplings add up to: Pa +5.16 meV. In such a sum each counts as positive where it favours this order. The model fades them out between 7 and 14 Å, and each sum is of the faded ones, though the chief couplings are given whole. In the model, parallel spins lie 5.2 meV per spin above this order, with the structure held.", "This order isn't quite stable in the model, but cooling it in UppASD finds nothing that is lower by a thousandth of its energy.", "In a classical Monte Carlo (UppASD) it orders at 8.0 K, against 20 K in mean field. In one direction its order has next to no stiffness, since its layers or chains are hardly coupled or since couplings cancel, and a lone layer or chain of such spins never quite orders. So the Monte Carlo's figure is only an estimate: the temperature at which the order spreads across the finite sample that was simulated, or across one of its layers. Whether and where the real crystal orders would depend on its anisotropy and on quantum fluctuations, which are left out. The Curie–Weiss temperature is −20 K for these classical spins.", "Magnons, by UppASD's linear spin-wave theory without anisotropy: their band is 10 meV wide, and long waves travel at 5.1 km/s in the fastest direction. The long waves' speed in the slowest direction couldn't be settled.", "In our tests this response put near neighbours' couplings up to about 4 meV too far in favour of the order that it started from. With couplings as weak as these, that can decide whether the order is stable, and raise its temperature and its magnons' energies and speeds.", "The remaining notes are on the crystal's structure and ground state.", "The ground state's moments on protactinium are the spins alone, without the orbital moments that spin–orbit coupling brings. The real moments on protactinium, and their order, may be quite different, or they may vanish."]}, "run_times": {"this_property": ["r²SCAN single point (12 atoms, 32 k-points, spin-polarised, light settings): 90 s on 4 vCPUs (Intel Xeon).", "r²SCAN single point with exchange couplings (12 atoms, 63 k-points, spin-polarised): 5.0 min on 32 vCPUs (Intel Xeon).", "UppASD, classical Heisenberg Monte Carlo temperature scan with the model's ground state and spin waves (2 spins and 52 couplings per cell, supercells of some thousands of spins): 24 s on 16 vCPUs (Intel Xeon).", "Together these used 2.9 vCPU-hours."]}}